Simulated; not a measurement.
{"formula": "Ca2NiTa2O8", "space_group": "C2/c", "property": "band gap", "method": {"name": "HSE06, without phonons or spin–orbit coupling, but for the values that name the coupling", "program": "dft", "known_error": "In our tests on 44 magnetic insulators of 3d metals, HSE06 missed the measured gap, mostly an edge of absorption, by 0.7 eV on average, and was usually too wide."}, "notes": ["The least direct gap is taken within one spin.", "HSE06's band edges were sought on its k-mesh, at points where the ground state's bands lie at or near their edges, and where its own levels pointed to a narrower gap. So a place that symmetry doesn't fix is usually taken from those bands, and is only rough.", "Excitations within a partly filled d shell can absorb light far below this gap.", "That is with the moments along c, and is only an estimate, since a magnet's band edges may be other states in the two methods.", "Coordinates of k are in the reciprocal axes of the conventional cell.", "The remaining notes are on the crystal's structure and ground state.", "r²SCAN+U can choose the wrong magnetic order, or give one to a crystal that really has none."], "caution": "The crystal's structure or ground state is in some doubt; see the notes after the results.", "structure": {"cell": {"a": 18.659, "b": 6.214, "c": 5.414, "beta": 91.31}, "sites": [["Ca", "8f", 0.2072, 0.1857, 0.2439], ["Ni", "4e", 0, 0.1321, 0.25], ["Ta", "8f", 0.1096, 0.347, 0.7592], ["O", "8f", 0.056, 0.1413, 0.5856], ["O", "8f", 0.068, 0.3712, 0.0966], ["O", "8f", 0.1804, 0.4443, 0.5078], ["O", "8f", 0.1837, 0.1488, 0.8433]], "relaxed_in": "r²SCAN+U (U = 2.4 eV on Ni)", "starting_structure": "a calculated one from the Materials Project"}, "values": {"band_gap_eV": 4.79, "gap_type": "between opposite spins", "valence_top_at": "near k = (0.57, 0, −0.36)", "conduction_bottom_at": "Γ", "least_direct_gap_eV": 5.15, "least_direct_gap_at": "Γ", "band_gap_with_spin_orbit_eV": 4.78, "sizes_of_the_largest_moments_within_atomic_spheres_μB": {"Ni": 1.74}}, "ground_state": {"method": "r²SCAN+U", "program": "dft", "energy_above_hull_meV_per_atom": 123, "band_gap_eV": 3.7, "band_gap_with_spin_orbit_eV": 3.69, "magnetic_order": "ferromagnetic", "kind_of_order_is_decided_in_this_method": false}, "notes_on_the_results": {"notes": ["The valence top is in the majority spin, and the conduction bottom in the other.", "The gap with spin–orbit coupling is HSE06's, less the 0.01 eV that the coupling takes from the gap in r²SCAN+U on this structure.", "The remaining notes are on the crystal's structure and ground state.", "The magnetic order is undecided, since the lowest states are too close to rank with confidence.", "The gap depends on the order: in r²SCAN+U and on the same k-points, another state, with opposed spins and no net moment, has a gap that is 0.14 eV wider."]}, "run_times": {"this_property": ["HSE06 single point with band energies (26 atoms, 18 k-points, bands at 9 k-points, spin-polarised): 1.8 min on 16 vCPUs (Intel Xeon)."]}}